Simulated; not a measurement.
{"formula": "CuSi2P3", "space_group": "Cc", "property": "effective masses", "method": {"name": "r²SCAN without spin–orbit coupling or phonons, as the bare bands' conductivity masses, averaged over each edge's carriers at 300 K", "program": "The DFT code and BoltzTraP2 26.3.1"}, "notes": ["A carrier's mass is the harmonic mean over directions.", "The distance to the next band is the least at one k-point, among the states within 0.1 eV of the edge.", "Coordinates of k are in the reciprocal axes of the conventional cell."], "caution": "Some of these results are doubtful; see the notes after them.", "structure": {"cell": {"a": 6.383, "b": 11.104, "c": 6.389, "beta": 109.06}, "sites": [["Cu", "4a", 0, 0.0859, 0], ["Si", "4a", 0.0054, 0.249, 0.4969], ["Si", "4a", 0.4834, 0.0824, 0.4958], ["P", "4a", 0.1176, 0.0832, 0.3728], ["P", "4a", 0.1245, 0.2527, 0.8769], ["P", "4a", 0.1267, 0.4183, 0.3739]], "relaxed_in": "r²SCAN", "starting_structure": "a calculated one from the Alexandria database"}, "values": {"electron_mass_mₑ": 0.38, "electron_masses_by_direction_mₑ": {"at 35° from the normal to the bc plane": 0.18, "along b": 0.47, "at 35° from c": 4.8}, "electron_density_of_states_mass_mₑ": 0.82, "effective_density_of_conduction_states_at_300_K_per_cm3": 1.9e+19, "conduction_bottom_at": "zone-boundary point k = (0, 1, 0)", "distance_to_the_next_conduction_band_eV": 0.66, "hole_mass_mₑ": 0.55, "hole_masses_by_direction_mₑ": {"at 21° from the normal to the ab plane": 0.25, "at 21° from a": 0.71, "along b": 6.7}, "hole_density_of_states_mass_mₑ": 1.4, "effective_density_of_valence_states_at_300_K_per_cm3": 4e+19, "valence_top_at": "zone-boundary point k = (0, 1, 0)", "distance_to_the_next_valence_band_eV": 0.2}, "ground_state": {"method": "r²SCAN", "program": "dft", "energy_above_hull_meV_per_atom": 0, "magnetic_order": "none"}, "notes_on_the_results": {"notes": ["The gap of these bands, 0.52 eV, is well under HSE06's with spin–orbit coupling, 0.98, so a light band's mass is probably too light.", "The remaining notes are on the crystal's structure and ground state.", "At its size, the gap in r²SCAN is typically 20 to 40% too narrow, by our tests, and can be under half the real one."], "on_the_method": {"known_error": "These bands' gap is far from HSE06's, which our tests don't cover, and a light band's mass can then be off by a factor of two or more."}}, "run_times": {"this_property": ["r²SCAN single point with band energies, 5 runs (12 atoms, 5×5×5 k-mesh): from 16 s (bands at 88 k-points) to 40 s (bands at 263 k-points) on 16 vCPUs, summing to 2.5 min.", "BoltzTraP2, band interpolation and Boltzmann transport (12 atoms, 5 bands, 603 irreducible k-points): 10 s on 4 vCPUs (AMD EPYC).", "Together these used 40 vCPU-minutes."]}}